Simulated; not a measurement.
{"formula": "Ag2CdF6", "space_group": "P-1", "property": "relaxed structure and formation energy", "method": {"name": "r²SCAN", "program": "dft", "known_error": "On oxides and halides in our tests, it missed measured formation enthalpies by 0.07 eV per atom and volumes by 1% on average. Its competing phases and elements may have used any of our builds. Put on one zero, their energies agreed within 0.13 meV per atom in nine of ten, but about one magnetic run in fifty ended in another state."}, "notes": ["The hull is built from a list of measured and predicted phases of these elements, in the same method. Most of those were relaxed by a learned potential and then loosely by DFT, which in a few left the potential's cell as it was.", "In our tests the cohesive energies of 22 transition metals missed by 0.4 eV per atom on average, and a compound carries its elements' errors in proportion.", "A label such as F1 counts that element's sites, in the structure's order.", "The formation energy is relative to fcc Ag, hcp Cd and F₂ molecules.", "Our list of phases has no other structure of this formula, so none was compared.", "Its gap is called direct or indirect in the zone of the magnetic cell, which is twice as large as the crystal's primitive cell and folds its bands.", "r²SCAN can choose the wrong magnetic order, or give one to a crystal that really has none."], "caution": "Some of these results are doubtful; see the notes after them.", "values": {"formation_energy_eV_per_atom": -1.672, "energy_above_hull_meV_per_atom": 48, "cohesive_energy_eV_per_atom": 3.01, "band_gap_eV": 1.11, "gap_is_direct": false, "least_direct_gap_eV": 1.2, "density_g_per_cm3": 6.04, "volume_Å3_per_atom": 13.51, "magnetic_order": "antiferromagnetic", "kind_of_order_is_decided_in_this_method": true, "net_moment_μB_per_formula_unit": 0.0, "dimensions_of_bonding": 3, "is_polar": false, "nearest_neighbours_Å": {"Ag–F": 2.09, "Cd–F": 2.26}, "neighbours": {"Ag": "8 F (4 at 2.09 to 2.17 and 4 at 2.52 to 2.78 Å) [distorted AgF₈ cube]", "Cd": "8 F at 2.26 to 2.42 Å [CdF₈ cube]", "F1": "3 Ag (1 at 2.09, 1 at 2.52 and 1 at 2.64 Å) and 1 Cd at 2.26 Å", "F2": "3 Ag (1 at 2.16, 1 at 2.17 and 1 at 2.78 Å) and 1 Cd at 2.42 Å", "F3": "2 Ag at 2.13 and 2.62 Å and 2 Cd at 2.33 and 2.41 Å"}, "shortest_distances_of_other_pairs_Å": {"Ag–Ag": 3.42, "Ag–Cd": 3.48, "Cd–Cd": 3.92}, "lowest_mixture_of_other_formulas": [{"formula": "AgCdF4", "space_group": "I4/mcm", "share_of_atoms": 0.667, "formation_energy_eV_per_atom": -1.915, "structure_is_by_analogy": true}, {"formula": "AgF2", "space_group": "Pbca", "share_of_atoms": 0.333, "formation_energy_eV_per_atom": -1.328, "structure_is_from": "the Materials Project"}], "energy_above_that_mixture_meV_per_atom": 48}, "structure": {"cell": {"a": 3.915, "b": 5.48, "c": 6.228, "alpha": 104.42, "beta": 105.38, "gamma": 98.21}, "sites": [["Ag", "2i", 0.3501, 0.3338, 0.6688], ["Cd", "1a", 0, 0, 0], ["F", "2i", 0.1305, 0.8883, 0.3332], ["F", "2i", 0.1932, 0.3894, 0.3284], ["F", "2i", 0.4704, 0.7584, 0.0123]], "relaxed_in": "r²SCAN", "before_relaxation": {"source": "a calculated one from the Alexandria database", "space_group": "C2/m", "cell": {"a": 11.664, "b": 4.133, "c": 7.269, "beta": 121.49}, "sites": [["Ag", "4i", 0.1853, 0, 0.6303], ["Cd", "2a", 0, 0, 0], ["F", "4i", 0.0128, 0, 0.3095], ["F", "4i", 0.299, 0, 0.364], ["F", "4i", 0.3713, 0, 0.9238]]}}, "notes_on_the_results": {"notes": ["A learned potential took the first steps in at least one of the crystal's relaxations, and DFT finished the one that gave this structure. No distortion of lower symmetry was looked for, except any that an order of spins or orbitals brings, so the crystal may be unstable against one.", "The crystal's relaxation began in space group C2/m with 9 atoms in the primitive cell, and didn't keep that symmetry.", "Through its 8 F, Ag shares edges with 7 Ag and 5 Cd. Through its 8 F, Cd shares edges with 10 Ag and 2 Cd.", "A non-collinear magnetic order, of which none was calculated, is likely to be lower.", "Without a U, the gap in r²SCAN of a compound with moments on an open d shell can be several times too narrow."]}, "run_times": {"relaxation_and_ground_state": ["The learned potential PET-MAD, first guess at the structure, which DFT may not use (9 atoms): 13 s on 4 vCPUs (Intel Xeon).", "r²SCAN single point, 18 runs (9 atoms): from 7 s (144 k-points, light settings) to 31 s (180 k-points, spin-polarised, light settings) on 4 vCPUs (Intel Xeon), summing to 5.4 min.", "r²SCAN single point, 28 runs: from 6 s (18 atoms, 72 k-points, spin-polarised, light settings) to 39 s (18 atoms, 168 k-points, spin-polarised) on 16 vCPUs, summing to 6.9 min.", "r²SCAN relaxation, 11 runs: from 12 s (9 atoms, 672 k-points, 2 steps) to 81 s (18 atoms, 60 k-points, spin-polarised, 18 steps) on 16 vCPUs, summing to 6.5 min.", "r²SCAN relaxation, 11 runs: from 12 s (9 atoms, 135 k-points, 2 steps) to 10 min (9 atoms, 288 k-points, spin-polarised, 13 steps) on 4 vCPUs (Intel Xeon), summing to 20 min.", "r²SCAN relaxation, 2 runs (18 atoms, spin-polarised): 27 s (100 k-points, 2 steps) and 58 s (96 k-points, 6 steps) on 16 vCPUs (Intel Xeon).", "r²SCAN single point, 40 runs: from 12 s (9 atoms, 72 k-points, spin-polarised) to 8.2 min (18 atoms, 180 k-points, spin-polarised) on 4 vCPUs (Intel Xeon), summing to 38 min.", "r²SCAN single point with band energies (18 atoms, 180 k-points, bands at 170 k-points, spin-polarised): 45 s on 16 vCPUs (Intel Xeon).", "r²SCAN single point with band energies, 2 runs (18 atoms, 180 k-points, spin-polarised): 79 s (bands at 85 k-points) and 86 s (bands at 15 k-points) on 4 vCPUs (Intel Xeon).", "Together these used 8.6 vCPU-hours."]}}